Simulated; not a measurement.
{"material": "amorphous Al₂O₃", "defect": "interstitial Ca", "method": "These results are calculated by density functional theory, in the hybrid HSE06 unless a key names another functional. The film is modelled by 6 periodic cells, with no surface, which were chosen from 8 for a low energy and a wide gap. First the learned potential PET-MAD-S 1.6 quenched them from the melt at about 60 K/ps, with springs to keep hot anions from pairing. r²SCAN then aged each by keeping whichever of over 100 local disturbances lowered it, and r²SCAN+rVV10 relaxed it to zero stress. Plain r²SCAN then relaxed its atoms once more. Each site is a random hollow of a cell. The film only relaxes about the defect, and isn't melted or annealed with it, so an impurity that was there during growth may be bonded otherwise. The search can move the defect by a bond or more, and to another place at each charge. Our plane-wave PAW DFT code relaxed each charge at fixed volume and spin, first in r²SCAN (500 eV) from distorted starts and from the neighbouring charges' structures, and then in HSE06 (450 eV) from the best of those, at the k-point (¼, ¼, ¼), with Γ too for the band edges. Spin–orbit coupling and zero-point motion are left out. Charged cells have Kumagai and Oba's correction, and vertical levels that of Gake et al., both in our own code, with the film's dielectric constants from perturbation theory in r²SCAN, at Γ in one to three of its cells.", "known_error": "In our tests, mostly on vacancies, H and main-group guests in oxides and nitrides, a site's thermodynamic level in HSE06 moved by 0.05 eV in VASP at the same structures (root mean square), by 0.2 in a cell four times as large, and by 0.2 with 60% more starts, which moved a mean of six sites by 0.1. Most hardly moved, and a few by 1 eV or more. Those starts moved HSE06's vertical levels by 0.4 eV, and formation energies in both HSE06 and r²SCAN by 0.2, apart from two sites in Si₃N₄. Where we compared them, HSE06's gaps of such cells lay from about 1.5 eV under measured ones (SiO₂ and AlN) to about 1 over (Nb₂O₅), so whether a level near an edge is in a real film's gap isn't settled.", "check_against_measurements": "In HSE06, eleven vertical levels in amorphous oxides were 0.9 eV from measured absorption, photoemission and detrapping energies (root mean square), which misses our bar of 0.6, though an absorption also has the attraction that these leave out. The error in a change was 1.2 eV, against 2.1 for predicting none. HSE06's thermodynamic levels in two silicate glasses failed against redox potentials in melts: under 80% of pairs were in order, and changes were worse than predicting none. A melt compensates each charge and these cells don't, and the errors follow the defect's charge, by about 1 eV for each unit.", "definitions": "A level is the Fermi level at which two relaxed charges are equal in energy, whatever barrier lies between them. A vertical level keeps the atoms of its first charge, and has no attraction between electron and hole. Each method's edges are its own highest filled and lowest empty levels of the same cell with nothing added. They can be tail states, and they and the film's own traps can lie on the miscoordinated atoms that a fast quench leaves. U is the level at which a charge gains an electron less that at which it loses one. It is given only at sites where every carrier is on or beside the defect, and the spin on the Ca changes in both steps with no bond between anions made or broken, so its mean needn't be the difference of the mean levels. A carrier counts as spread if under about half of it lies in a sphere of 15 atoms' volume. So small a cell can't hold a shallow, hydrogen-like state. A state with no unpaired electron is spin-restricted. Each method has its own state of each charge, which is the lowest that it found, except that one with a spread carrier has to be 0.7 eV lower to count, and one with a carrier trapped elsewhere 0.5 eV. Charges that weren't tried can be lower, as the film itself can trap further carriers. A bond is any contact within 0.45 Å of the covalent radii's sum that no third atom bridges at over 80°. Formation energies have the Fermi level at the method's own valence edge, and exchange atoms with fcc Ca. They leave out what the glass itself gained, where undoing the defect shows a gain. If the Ca held all the change, its formal valence would be the charge. An atom's spin or share is that in its Voronoi cell.", "charges_tried": ["+2", "+1", "0"], "site": "2 of 6", "place_angstrom": [3.84, 8.36, 1.95], "the_host_cells_atoms_by_number_of_bonds_in_r2scan": {"Al": {"4": 15, "5": 23, "6": 6}, "O": {"3": 53, "4": 13}}, "structure_before_relaxing_made_from_the_r2scan_host": {"lattice_angstrom": [[10.613, 0.201, -0.081], [0.205, 10.437, 0.081], [-0.082, 0.079, 10.507]], "positions_angstrom": {"Al1": [0.09, 1.56, 0.84], "Al2": [10.36, 4.73, 2.03], "Al3": [6.08, 9.12, 5.41], "Al4": [9.08, 7.19, 0.72], "Al5": [10.92, 10.19, 6.19], "Al6": [1.1, 4.56, 4.69], "Al7": [6.62, 8.23, 0.24], "Al8": [9.06, 8.56, 5.36], "Al9": [1.17, 6.33, 0.69], "Al10": [4.14, 3.89, 6.07], "Al11": [7.08, 5.2, 1.77], "Al12": [8.58, 2.74, 2.85], "Al13": [2.58, 0.48, 10.49], "Al14": [9.51, 4.34, 10.03], "Al15": [2.22, 7.5, 3.26], "Al16": [2.23, 0.08, 2.8], "Al17": [2.49, 2.92, 2.47], "Al18": [5.13, 1.25, 6.06], "Al19": [7.21, 7.86, 8.08], "Al20": [0.53, 5.56, 7.91], "Al21": [8.42, 10.6, 7.16], "Al22": [1.73, 3.21, 9.79], "Al23": [7.7, 0.56, 4.2], "Al24": [4.94, 3.39, 0.65], "Al25": [4.23, 6.46, 1.15], "Al26": [4.42, 6.78, 4.52], "Al27": [8.57, 10.39, 1.24], "Al28": [3.4, 0.84, 7.99], "Al29": [3.11, 9.39, 5.75], "Al30": [7.22, 7.48, 3.51], "Al31": [3.38, 5.25, 9.05], "Al32": [4.31, 8.61, 8.99], "Al33": [5.32, 0.55, 1.58], "Al34": [9.28, 2.84, 5.79], "Al35": [1.35, 7.0, 5.89], "Al36": [0.6, 8.96, 0.97], "Al37": [8.89, 1.88, 8.99], "Al38": [0.77, 8.59, 8.83], "Al39": [8.07, 4.79, 7.88], "Al40": [5.87, 0.5, 9.29], "Al41": [1.98, 2.05, 5.36], "Al42": [5.67, 2.74, 3.42], "Al43": [5.21, 6.2, 7.2], "Al44": [8.29, 5.3, 4.63], "O45": [8.32, 8.74, 7.01], "O46": [2.55, 9.13, 3.89], "O47": [5.61, 7.96, 4.1], "O48": [4.9, 7.86, 0.37], "O49": [7.68, 9.16, 4.2], "O50": [2.32, 1.61, 3.64], "O51": [1.3, 4.11, 2.92], "O52": [4.42, 4.56, 7.69], "O53": [2.65, 3.84, 5.13], "O54": [8.09, 3.51, 9.12], "O55": [4.93, 5.49, 5.53], "O56": [3.56, 0.18, 1.6], "O57": [6.92, 5.65, 3.52], "O58": [7.93, 7.68, 9.81], "O59": [6.89, 6.04, 7.9], "O60": [4.64, 10.19, 5.4], "O61": [0.76, 0.08, 1.77], "O62": [8.58, 7.0, 4.72], "O63": [9.1, 1.82, 7.19], "O64": [3.36, 1.94, 6.51], "O65": [9.35, 4.43, 3.54], "O66": [6.83, 9.94, 0.89], "O67": [7.57, 0.63, 8.7], "O68": [8.4, 4.39, 6.17], "O69": [5.33, 2.82, 5.15], "O70": [6.1, 9.01, 8.99], "O71": [10.71, 7.76, 10.08], "O72": [4.14, 6.87, 8.51], "O73": [3.13, 7.54, 5.64], "O74": [3.75, 6.57, 2.88], "O75": [10.49, 2.8, 9.6], "O76": [10.85, 8.54, 5.49], "O77": [1.85, 2.16, 0.93], "O78": [9.48, 8.92, 1.32], "O79": [8.15, 2.31, 4.53], "O80": [1.4, 6.33, 4.22], "O81": [1.78, 4.55, 8.55], "O82": [2.77, 6.14, 10.64], "O83": [0.5, 5.4, 6.19], "O84": [0.35, 2.83, 5.37], "O85": [1.73, 7.82, 1.67], "O86": [5.88, 7.9, 6.69], "O87": [1.59, 0.27, 5.76], "O88": [7.36, 7.29, 1.71], "O89": [10.36, 6.49, 1.81], "O90": [0.6, 4.6, 0.35], "O91": [8.48, 0.91, 2.59], "O92": [5.16, 1.19, 7.84], "O93": [9.6, 5.42, 8.55], "O94": [9.32, 0.88, 0.03], "O95": [9.36, 10.47, 5.44], "O96": [4.26, 3.12, 2.33], "O97": [1.21, 7.22, 7.77], "O98": [6.96, 3.41, 2.33], "O99": [9.81, 3.02, 1.61], "O100": [6.74, 0.37, 5.86], "O101": [2.28, 1.61, 9.1], "O102": [5.49, 5.13, 0.93], "O103": [5.94, 1.0, 3.18], "O104": [5.6, 1.76, 0.26], "O105": [8.56, 5.19, 0.74], "O106": [3.3, 9.5, 7.62], "O107": [3.5, 3.78, 10.14], "O108": [4.25, 10.33, 9.73], "O109": [1.6, 9.6, 10.1], "O110": [10.49, 9.99, 7.86], "Ca111": [3.84, 8.36, 1.95]}}, "gap_in_hse06_ev": 5.55, "gap_in_r2scan_ev": 4.45, "levels": [{"charges": "+2/+1", "above_valence_edge_in_hse06_ev": 5.15, "below_conduction_edge_in_hse06_ev": 0.4, "above_valence_edge_in_r2scan_ev": 4.27}, {"charges": "+1/0", "above_valence_edge_in_hse06_ev": 4.27, "below_conduction_edge_in_hse06_ev": 1.28, "above_valence_edge_in_r2scan_ev": 3.4, "notes_on_hse06": ["Here a carrier lies mainly on the film's atoms beyond the defect's first neighbours at charge 0, in a trap that the film has anyway or that the defect made."]}, {"charges": "+2/0", "above_valence_edge_in_hse06_ev": 4.71, "below_conduction_edge_in_hse06_ev": 0.84, "above_valence_edge_in_r2scan_ev": 3.84, "notes_on_hse06": ["Here a carrier lies mainly on the film's atoms beyond the defect's first neighbours at charge 0, in a trap that the film has anyway or that the defect made."]}], "vertical_levels": [{"from_charge": "+1", "to_charge": "+2", "above_valence_edge_in_hse06_ev": 2.56, "below_conduction_edge_in_hse06_ev": 2.99}], "states_in_hse06": [{"charge": "+2", "unpaired_electrons": 0, "lowest_of_the_charges_tried_at_fermi_levels": "below 4.71 eV", "formation_energy_in_r2scan_ev": -6.15, "correction_included_in_hse06_ev": 1.29, "bonds_of_the_added_Ca": "O at 2.17, O at 2.32, O at 2.41, O at 2.41, O at 2.52, O at 2.65 Å", "unpaired_electrons_tried_in_either_method": [0], "starts": {"HSE06": 1, "r²SCAN": 9}, "largest_force_ev_per_angstrom": 0.031, "relaxed_positions_of_atoms_that_moved_over_0.15_angstrom": {"Al3": [6.2, 9.08, 5.67], "Al13": [2.59, 0.33, 10.38], "Al16": [1.96, 0.17, 2.74], "Al27": [8.79, 10.28, 1.17], "Al32": [4.44, 8.65, 8.46], "Al33": [6.61, 1.32, 1.6], "Al42": [5.53, 2.79, 3.49], "Al43": [5.18, 6.14, 7.35], "O45": [8.02, 8.72, 6.83], "O47": [5.72, 7.88, 4.35], "O48": [5.12, 7.96, 1.01], "O56": [3.19, 0.1, 1.51], "O61": [0.46, 0.07, 1.81], "O66": [7.02, 10.06, 0.88], "O70": [6.14, 8.96, 9.14], "O72": [4.15, 6.87, 8.66], "O74": [3.79, 6.64, 3.01], "O82": [2.84, 6.12, 10.77], "O86": [5.55, 8.03, 6.99], "O88": [7.5, 7.24, 1.77], "O91": [8.25, 0.98, 2.4], "O98": [6.91, 3.23, 2.28], "O104": [5.79, 1.91, 0.17], "O106": [3.25, 9.58, 7.46], "O108": [4.24, 10.23, 9.6], "O110": [10.29, 9.83, 7.79], "Ca111": [4.89, 9.48, 2.75]}}, {"charge": "+1", "unpaired_electrons": 1, "carriers": "on or beside the defect", "formation_energy_in_r2scan_ev": -1.87, "correction_included_in_hse06_ev": 0.44, "bonds_of_the_added_Ca": "O at 2.16, O at 2.26, O at 2.35, O at 2.42, O at 2.65, O at 2.80, Al at 2.86 Å", "atoms_with_most_spin": [{"atom": "Al33", "spin": 0.4, "from_the_added_atom_angstrom": 2.9, "bonds": "O at 1.80, O at 1.81, O at 1.87, O at 1.95, Ca at 2.86 Å"}, {"atom": "Ca111", "spin": 0.23}, {"atom": "O66", "spin": 0.1, "from_the_added_atom_angstrom": 3.4, "bonds": "Al at 1.77, Al at 1.83, Al at 1.87, Al at 2.02 Å"}], "unpaired_electrons_tried_in_either_method": [1], "starts": {"HSE06": 2, "r²SCAN": 17}, "largest_force_ev_per_angstrom": 0.02, "relaxed_positions_of_atoms_that_moved_over_0.15_angstrom": {"Al3": [6.15, 9.1, 5.62], "Al13": [2.61, 0.25, 10.35], "Al16": [1.88, 0.2, 2.75], "Al27": [8.76, 10.34, 1.03], "Al29": [3.04, 9.48, 5.65], "Al32": [4.44, 8.62, 8.41], "Al33": [6.21, 0.78, 1.68], "Al42": [5.56, 2.88, 3.52], "Al43": [5.17, 6.13, 7.33], "O45": [8.05, 8.7, 6.84], "O47": [5.68, 7.89, 4.31], "O48": [5.08, 7.89, 0.9], "O55": [4.85, 5.51, 5.67], "O56": [3.08, 0.07, 1.51], "O61": [0.4, 0.1, 1.82], "O66": [7.1, 10.0, 0.51], "O74": [3.75, 6.71, 2.99], "O77": [1.72, 2.26, 0.98], "O79": [8.31, 2.21, 4.42], "O86": [5.52, 7.99, 6.9], "O91": [8.06, 0.94, 2.29], "O94": [9.42, 0.86, -0.17], "O103": [5.94, 1.17, 3.43], "O104": [5.75, 1.82, 0.28], "O106": [3.22, 9.57, 7.46], "O108": [4.25, 10.17, 9.59], "O109": [1.46, 9.58, 10.04], "O110": [10.3, 9.84, 7.8], "Ca111": [4.62, 9.2, 2.68]}}, {"charge": "0", "unpaired_electrons": 0, "carriers": "some trapped elsewhere in the film", "lowest_of_the_charges_tried_at_fermi_levels": "above 4.71 eV", "formation_energy_in_r2scan_ev": 1.52, "bonds_of_the_added_Ca": "O at 2.24, O at 2.27, O at 2.28, O at 2.39, O at 2.48, O at 2.71, O at 2.80 Å", "shortest_new_or_shortened_unbridged_contacts_between_the_films_cations": ["Al26–Al42 at 2.71 Å"], "trapped_pairs": [{"what": "a pair of electrons", "mainly_on": [{"atom": "Al26", "share": 0.31, "from_the_added_atom_angstrom": 3.4, "bonds": "O at 1.73, O at 1.84, O at 1.93, Al at 2.71 Å"}, {"atom": "Al42", "share": 0.26, "from_the_added_atom_angstrom": 4.9, "bonds": "O at 1.83, O at 1.95, O at 1.95, O at 2.02, Al at 2.71 Å"}]}], "other_minima": [{"uncorrected_energy_over_this_in_hse06_ev": 1.16, "unpaired_electrons": 0, "carriers": "on or beside the defect"}], "unpaired_electrons_tried_in_either_method": [0, 2], "starts": {"HSE06": 2, "r²SCAN": 20}, "largest_force_ev_per_angstrom": 0.021, "relaxed_positions_of_atoms_that_moved_over_0.15_angstrom": {"Al2": [10.57, 4.69, 2.08], "Al3": [6.19, 8.92, 5.53], "Al11": [7.17, 5.09, 1.7], "Al12": [8.53, 2.55, 2.74], "Al15": [2.42, 7.42, 3.52], "Al17": [2.61, 2.88, 2.29], "Al24": [4.99, 3.42, 0.4], "Al26": [5.12, 5.76, 3.98], "Al29": [3.11, 9.4, 5.58], "Al30": [7.51, 7.39, 3.52], "Al32": [4.43, 8.65, 8.42], "Al33": [5.3, 1.05, 1.58], "Al42": [5.64, 3.15, 3.47], "Al44": [8.73, 5.35, 4.7], "O45": [8.11, 8.77, 6.94], "O46": [2.86, 9.21, 3.66], "O47": [5.9, 7.49, 4.27], "O48": [5.05, 7.86, 0.77], "O51": [1.61, 4.17, 2.79], "O55": [4.8, 5.51, 5.65], "O57": [7.48, 5.56, 3.42], "O60": [4.78, 10.01, 5.22], "O62": [8.71, 7.06, 4.84], "O64": [3.35, 1.79, 6.4], "O65": [9.95, 4.59, 3.78], "O73": [2.83, 7.68, 5.48], "O74": [3.93, 6.61, 2.86], "O84": [0.36, 2.67, 5.46], "O85": [1.77, 7.75, 1.85], "O86": [5.61, 8.02, 6.95], "O87": [1.56, 0.22, 5.52], "O94": [9.2, 0.99, 0.09], "O96": [4.4, 2.78, 2.01], "O98": [7.06, 3.34, 2.15], "O99": [9.9, 3.01, 1.77], "O102": [5.57, 5.09, 0.78], "O103": [5.97, 1.17, 3.22], "O104": [5.65, 1.81, -0.01], "O106": [3.26, 9.56, 7.41], "O108": [4.19, 10.23, 9.56], "Ca111": [4.92, 8.89, 2.76]}}]}